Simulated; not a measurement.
{"formula": "BiIn3S4", "space_group": "Cc", "property": "point defect", "of": {"defect": "S vacancy", "site": ["S", "4a", 0.3701, 0.2204, 0.0705]}, "method": {"name": "HSE06 supercell at one k-point, with the atoms held where r²SCAN+rVV10 left them after a search in PBEsol, and corrected for its size", "program": "VASP 6.6.1, with our DFT code for the band gap and the permittivities, and pydefect 0.10.1 for the correction", "known_error": "Seven anion vacancies' levels were 0.5 eV from measured ones on average."}, "notes": ["The remaining notes are on the crystal's structure and ground state.", "With spin–orbit coupling a gap in r²SCAN+rVV10 is usually too narrow, so it needn't be nearer the real one than the gap without."], "caution": "Some of these results are doubtful; see the notes after them.", "structure": {"cell": {"a": 13.401, "b": 7.148, "c": 8.696, "beta": 102.54}, "sites": [["Bi", "4a", 0, 0.0901, 0], ["In", "4a", 0.0297, 0.3911, 0.7802], ["In", "4a", 0.278, 0.0822, 0.6333], ["In", "4a", 0.3022, 0.3843, 0.287], ["S", "4a", 0.1734, 0.3974, 0.6315], ["S", "4a", 0.1995, 0.0974, 0.3321], ["S", "4a", 0.3701, 0.2204, 0.0705], ["S", "4a", 0.453, 0.2276, 0.7365]], "relaxed_in": "r²SCAN+rVV10", "starting_structure": "a calculated one from the Alexandria database"}, "values": {"host_band_gap_eV": 1.2, "stable_charges": [2, 0], "further_charges_may_be_stable": true, "transition_levels": [{"charges": "+2/0", "above_valence_band_eV": 0.97, "below_conduction_band_eV": 0.23}]}, "ground_state": {"method": "r²SCAN+rVV10", "program": "our DFT code", "energy_above_hull_meV_per_atom": 118, "magnetic_order": "none"}, "notes_on_the_results": {"notes": ["Charges from +2 to 0 were calculated, in a supercell of 48 atoms whose images lie 10.4 Å apart. There, at one mean-value k-point, away from Γ, VASP relaxed nine defect structures with PBEsol, and then, with r²SCAN+rVV10, the best at each charge that the defect held. A relaxation stops, often at its first step in the second functional, once it is predicted to gain under 4 meV more in the first or 8 meV in the second, and that gain is counted. One that runs out of steps may have up to 50 meV left. The size correction (after Kumagai and Oba) uses a static permittivity of 15 to 21 by axis. Of three sites it is on the one that is lowest at a charge of +2, by 0.48 and 0.65 eV in PBEsol. Its other charges were started only there, and on another site its levels may differ. Of the four sites that S has, only three were calculated.", "VASP then ran HSE06 on three of the defect's structures and on the perfect cell, with the atoms held. Those are the states that were stable in r²SCAN or might become so, and the hybrid hasn't tested any other charge. The valence-band top is the perfect cell's highest level, moved by r²SCAN's step from its k-point to the true top, and the gap of 1.2 eV is HSE06's by our DFT code. These values leave out spin–orbit coupling, which narrows the ground state's gap by 0.13 eV.", "As the Fermi level rises through the gap, the defect's charge goes from +2 to 0. (+2/0) lies 0.97 eV above the valence-band top and 0.23 eV below the conduction-band bottom. It takes more than one electron at once (negative U), and there the charge +1 lies 0.19 eV higher by a hydrogen-like estimate. No negative state was found to be stable in the gap.", "Counting from the valence-band top, the study from r²SCAN+rVV10's energies, in the same gap, has (+2/0) at 0.89 eV.", "At a charge of +2, its 3 nearest In (at first 2.55 to 2.62 Å away) move by 0.2 to 0.8 Å outwards. At a charge of 0, its 3 nearest In (at first 2.55 to 2.62 Å away) move by up to 0.7 Å outwards and 0.5 Å inwards.", "No run was made at a negative charge, since the search stops where PBEsol shows no level of the defect's own for more electrons, so such a state isn't ruled out.", "The remaining notes are on the crystal's structure and ground state.", "Spin–orbit coupling narrows the gap in r²SCAN+rVV10 little, if at all. In our tests on such compounds of Pb, Bi or Po, that gap was typically 20 to 30% narrower than HSE06's, which may itself be too wide."]}, "run_times": {"this_property": ["Our DFT code, r²SCAN single point, 2 runs (16 atoms): 21 s (30 k-points) and 37 s (120 k-points) on 4 vCPUs (Intel Xeon).", "Our DFT code, r²SCAN single point with band energies, 3 runs (16 atoms): from 15 s (48 k-points, bands at 4 k-points) to 47 s (72 k-points, bands at 22 k-points) on 4 vCPUs, summing to 1.8 min.", "Our DFT code, HSE06 single point with band energies (16 atoms, 36 k-points, bands at 1 k-point): 1.9 min on 16 vCPUs (AMD EPYC).", "Our DFT code, r²SCAN DFPT Γ-point phonons, permittivity and Born charges with their ground state (16 atoms, 72 k-points, 180-point k-mesh for the density and further k-points of its own for the field's response): 5.4 min on 16 vCPUs (Intel Xeon).", "pydefect, finite-size charge corrections, 10 runs: 2 s each on 4 vCPUs (Intel Xeon), summing to 20 s.", "Its runs, timed or not, include those on the perfect crystal, and the semilocal search for the defect's structures."]}}